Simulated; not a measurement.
{"formula": "CoPO4", "space_group": "Pca2_1", "property": "Bader charges", "method": {"name": "r²SCAN+U (U = 2.3 eV on Co), with Bader's analysis of the density", "program": "our DFT code", "known_error": "In our tests on over 100 crystals, our DFT code's and VASP's mean charges of an element differed by 0.01 e in the median, and by about 0.3 e at most, in perchlorates, where our DFT code's match a calculation with all the electrons."}, "notes": ["A Bader charge is not an oxidation state: in a salt it's usually smaller, and in an alloy it also counts how the atoms share the space.", "Our own script averages the atoms' charges, and gives any maximum of the density on a bond between two like atoms of a non-metal or metalloid to those atoms.", "The remaining notes are on the crystal's structure and ground state.", "In our tests on oxides, the gap in r²SCAN with a U missed measured ones by 0.5 eV on average, and was about as often too wide as too narrow.", "r²SCAN+U can choose the wrong magnetic order, or give one to a crystal that really has none."], "caution": "The crystal's structure or ground state is in some doubt; see the notes after the results.", "structure": {"cell": {"a": 10.237, "b": 5.222, "c": 13.396}, "sites": [["Co", "4a", 0.032, 0.1009, 0], ["Co", "4a", 0.2126, 0.4821, 0.2484], ["P", "4a", 0.0373, 0.6028, 0.8743], ["P", "4a", 0.2178, 0.9865, 0.6267], ["O", "4a", -0.0047, 0.5612, 0.4665], ["O", "4a", -0.0034, 0.8804, 0.8961], ["O", "4a", 0.0367, 0.4887, 0.281], ["O", "4a", 0.0706, 1.0071, 0.6052], ["O", "4a", 0.1847, 0.5886, 0.8542], ["O", "4a", 0.2072, 0.0815, 0.0348], ["O", "4a", 0.2513, 0.1438, 0.2206], ["O", "4a", 0.2531, 0.7045, 0.6457]], "relaxed_in": "r²SCAN+U (U = 2.3 eV on Co)", "starting_structure": "a calculated one from the Materials Project"}, "values": {"mean_charges_e": {"Co": 1.79, "P": 3.89, "O": -1.42}, "mean_basin_volumes_Å3": {"Co": 10.0, "P": 2.8, "O": 18.3}}, "ground_state": {"method": "r²SCAN+U", "program": "our DFT code", "energy_above_hull_meV_per_atom": 69, "magnetic_order": "ferrimagnetic"}, "notes_on_the_results": {"notes": ["The basins leave out 4% of the cell, where the density is under 0.001 electrons per bohr³.", "The remaining notes are on the crystal's structure and ground state.", "Another structure of this formula, one from the Materials Project in space group Cmcm, lies 54 meV per atom below the crystal.", "Another structure of this formula, one from the Materials Project in space group Pnma, lies 47 meV per atom below the crystal.", "Its opposed Co moments are equal, as in an antiferromagnet, and it counts as ferrimagnetic only because no symmetry relates their sites."]}, "run_times": {"this_property": ["Our DFT code, r²SCAN+U single point with Bader charges (48 atoms, 72 k-points, spin-polarised): 4.5 min on 16 vCPUs (Intel Xeon)."]}}